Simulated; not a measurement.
{"material": "amorphous Si₉₂H₈ at 2.391 g/cm³", "family": "covalent amorphous films", "design": {"base": "Si", "second": "H", "second_percent": 8, "third": null, "third_percent": 0, "fourth": null, "fourth_percent": 0, "packing": 104}, "nominal_atomic_percent": {"H": 8.0, "Si": 92.0}, "method": "One cell of this glass, which learned potentials quenched from the melt and DFT then relaxed. One cell's values scatter about the glass's. Springs hindered gas molecules from forming while it was hot, and where there is Si they also hinder any O from bonding to C or H. The density is an input. So fast a quench leaves far more dangling bonds than a real film has, and the composition may really crystallise or unmix. VASP then calculated the cells in r²SCAN+rVV10 at one k-point, without spin. A cell counts as relaxed if no force is over 0.15 eV/Å. A learned potential proposes how the ions follow a strain or a field, and directions in which it slides are pinned. That can leave one cell's modulus a fifth too high. The moduli are Voigt's averages, an upper bound. Neighbours are counted within 0.4 Å of the sum of their covalent radii but not across four-membered rings, and their means are over the atoms other than hydrogen. The mean bond length averages each kind of bond's median, and leaves out bonds to hydrogen. The formation energy is from the elements' crystals and molecules, whose runs had their own cutoff and k-meshes, with no correction. The electrons' responses are plain r²SCAN's. The spectrum is of independent electrons on a finer mesh, with the empty bands raised by HSE06's shift. The index is at 633 nm, from ε∞ in a finite field, with that spectrum's dispersion. A defect's absorption can pull a cell's index below √ε∞.", "check_against_measurements": {"summary": "Against measurements on deposited films, at their measured densities, this method's mean error, and its root-mean-square error in a change, were: Young's modulus 15% high and 31% (9 cases, and 4 with no value); index 31% high and 76% (10 cases, and 7 with no value); dielectric constant κ 4% low and 23% (13 cases, and 1 with no value). Over amorphous materials of all sorts, they were 1% high and 2% for 50 bond lengths, and 1% high and 13% for 53 coordination numbers. The index did no better than predicting no change. No formation energy or thermal conductivity was compared.", "properties": {"Young's modulus": {"bar": "missed, with an error in a change of 31%, against a bar of 22% and 143% for predicting no change", "least_change_taken_as_resolved": "37%"}, "dielectric constant κ": {"bar": "missed, with an error in a change of 23%, against a bar of 15% and 40% for predicting no change", "least_change_taken_as_resolved": "27%"}, "mean bond length": {"bar": "missed, with an error in a change of 2.7% among films, against a bar of 2% and 22% for predicting no change", "least_change_taken_as_resolved": "4%"}, "mean coordination number": {"bar": "missed, with an error in a change of 13% (15% among films), against a bar of 10% and 69% for predicting no change", "least_change_taken_as_resolved": "17%"}}, "failed": {"refractive index": "an error in a change of 76%, against a bar of 3.5% and 18% for predicting no change"}}, "atoms_in_the_cell": {"H": 10, "Si": 100}, "density_g_per_cm3": 2.391, "youngs_modulus_gpa": 116.967, "mean_coordination": 4.01, "mean_bond_length_angstrom": 2.328, "formation_energy_ev_per_atom": 0.256, "pressure_gpa": 4.459, "static_dielectric_constant": 16.084, "refractive_index": 4.358, "bulk_modulus_gpa": 85.043, "shear_modulus_gpa": 46.022, "electronic_dielectric_constant": 14.408, "hse06_gap_between_levels_at_gamma_ev": 1.164, "failures": [], "structure_from_the_learned_potential": {"cubic_cell_side_angstrom": 12.509, "positions_angstrom": {"H": [[0.62, 5.465, 0.803], [11.396, 2.296, 11.1], [0.557, 6.152, 11.411], [11.376, 6.536, 6.744], [3.123, 5.256, 0.034], [10.676, 4.319, 12.16], [1.113, 6.615, 7.92], [11.194, 3.072, 9.07], [11.082, 5.246, 8.145], [0.488, 2.882, 0.257]], "Si": [[3.095, 0.854, 6.524], [4.539, 3.898, 9.995], [1.874, 0.137, 12.476], [2.867, 2.513, 2.922], [5.747, 3.303, 7.903], [10.117, 2.981, 1.597], [11.789, 3.679, 2.989], [9.478, 8.751, 4.696], [0.63, 1.787, 2.73], [2.816, 5.169, 9.111], [11.005, 3.577, 5.237], [10.386, 6.812, 3.86], [4.059, 2.003, 4.842], [5.096, 11.027, 10.486], [1.404, 11.125, 3.989], [7.819, 0.212, 9.957], [3.94, 8.12, 6.947], [12.367, 0.41, 0.998], [0.055, 0.446, 4.491], [6.802, 0.141, 6.833], [5.219, 9.954, 0.014], [11.66, 5.744, 5.513], [11.292, 4.521, 9.411], [1.465, 2.949, 11.639], [10.225, 10.703, 11.878], [5.749, 0.683, 10.968], [3.562, 8.3, 3.341], [6.348, 3.838, 2.748], [3.015, 10.583, 9.59], [6.09, 5.169, 11.355], [9.208, 1.355, 2.908], [3.541, 3.858, 12.196], [2.476, 4.779, 3.317], [4.315, 6.17, 2.905], [7.249, 9.294, 0.893], [7.847, 8.498, 9.965], [6.057, 0.819, 4.747], [12.345, 7.597, 3.018], [0.17, 8.836, 1.128], [2.398, 4.23, 7.054], [10.383, 0.355, 6.829], [2.425, 9.038, 1.467], [2.48, 7.562, 5.251], [3.999, 1.61, 9.899], [1.469, 2.126, 7.611], [4.489, 3.929, 6.054], [0.908, 7.89, 8.662], [5.74, 0.966, 0.719], [3.776, 8.117, 12.367], [6.996, 7.392, 2.124], [4.685, 11.628, 1.58], [5.918, 8.85, 6.009], [9.727, 4.901, 11.139], [7.941, 10.888, 2.329], [7.266, 10.382, 7.096], [4.942, 1.068, 7.871], [8.169, 4.211, 1.313], [7.653, 5.859, 5.636], [8.682, 3.749, 5.485], [2.43, 11.322, 1.816], [0.402, 9.534, 7.017], [4.642, 2.849, 1.462], [0.58, 5.497, 2.289], [9.413, 9.394, 6.954], [9.956, 6.796, 12.468], [7.337, 7.835, 4.459], [2.784, 8.355, 10.181], [12.06, 7.415, 11.911], [11.094, 10.835, 7.74], [2.669, 10.051, 7.368], [4.714, 10.002, 4.481], [0.88, 4.859, 10.406], [7.8, 3.621, 11.603], [9.495, 7.673, 8.551], [7.044, 10.547, 9.357], [12.1, 1.798, 6.341], [8.065, 3.504, 7.722], [9.033, 6.246, 2.0], [5.239, 6.403, 0.764], [1.192, 11.665, 10.492], [1.656, 1.392, 9.87], [6.392, 6.698, 9.605], [4.18, 7.039, 8.926], [9.145, 0.213, 11.811], [11.626, 10.553, 10.018], [10.821, 1.68, 12.322], [7.544, 2.373, 4.036], [8.915, 8.788, 11.94], [6.042, 11.453, 3.416], [3.106, 11.306, 5.519], [5.663, 5.243, 4.547], [11.501, 8.194, 9.814], [10.294, 12.485, 4.451], [1.481, 5.476, 5.334], [9.982, 10.524, 3.288], [8.54, 1.222, 7.994], [0.711, 8.985, 4.757], [11.424, 10.781, 1.39], [7.935, 0.385, 1.235], [7.97, 5.871, 8.022]]}}, "structure_relaxed_by_dft": {"cubic_cell_side_angstrom": 12.509, "positions_angstrom": {"H": [[0.561, 5.491, 0.795], [11.536, 2.35, 11.153], [0.541, 6.133, 11.469], [11.378, 6.528, 6.784], [3.122, 5.252, 12.466], [10.585, 4.327, 12.214], [1.097, 6.574, 7.971], [11.145, 3.02, 9.069], [11.212, 5.247, 8.244], [0.825, 2.985, 0.553]], "Si": [[3.118, 0.863, 6.446], [4.518, 3.873, 9.847], [1.798, 0.171, 12.508], [2.882, 2.524, 2.864], [5.753, 3.277, 7.823], [10.138, 3.01, 1.576], [11.789, 3.698, 2.987], [9.456, 8.768, 4.687], [0.631, 1.81, 2.698], [2.724, 5.142, 9.139], [11.0, 3.578, 5.239], [10.358, 6.818, 3.882], [4.084, 2.038, 4.792], [5.067, 11.036, 10.489], [1.396, 11.154, 3.979], [7.814, 0.191, 9.942], [3.877, 8.108, 6.959], [12.29, 0.401, 1.03], [0.072, 0.479, 4.467], [6.775, 0.124, 6.826], [5.209, 9.951, 0.011], [11.638, 5.749, 5.535], [11.299, 4.448, 9.487], [1.673, 2.701, 11.843], [10.188, 10.719, 11.831], [5.757, 0.69, 10.968], [3.557, 8.317, 3.332], [6.385, 3.847, 2.784], [2.996, 10.59, 9.588], [6.073, 5.139, 11.417], [9.261, 1.376, 2.897], [3.697, 3.895, 12.173], [2.468, 4.783, 3.288], [4.293, 6.185, 2.908], [7.25, 9.322, 0.877], [7.783, 8.466, 9.975], [6.071, 0.814, 4.733], [12.299, 7.605, 3.015], [0.166, 8.814, 1.111], [2.378, 4.25, 7.035], [10.37, 0.345, 6.799], [2.414, 9.083, 1.462], [2.445, 7.586, 5.221], [3.996, 1.605, 9.892], [1.498, 2.121, 7.544], [4.476, 3.974, 6.024], [0.868, 7.896, 8.621], [5.786, 0.965, 0.723], [3.752, 8.122, 12.371], [7.02, 7.427, 2.115], [4.73, 11.626, 1.593], [5.886, 8.803, 6.063], [9.665, 4.901, 11.14], [7.97, 10.916, 2.292], [7.235, 10.367, 7.094], [4.924, 1.057, 7.858], [8.175, 4.218, 1.336], [7.657, 5.879, 5.65], [8.671, 3.759, 5.487], [2.472, 11.367, 1.823], [0.38, 9.523, 6.981], [4.724, 2.867, 1.467], [0.569, 5.521, 2.282], [9.392, 9.404, 6.945], [9.946, 6.791, 12.467], [7.308, 7.851, 4.463], [2.756, 8.359, 10.187], [12.049, 7.395, 11.864], [11.083, 10.839, 7.722], [2.652, 10.067, 7.367], [4.753, 9.978, 4.49], [0.896, 4.653, 10.576], [7.777, 3.561, 11.618], [9.46, 7.689, 8.557], [6.998, 10.523, 9.361], [12.095, 1.794, 6.331], [8.081, 3.481, 7.726], [9.036, 6.254, 2.008], [5.224, 6.434, 0.787], [1.189, 11.714, 10.466], [1.656, 1.43, 9.799], [6.327, 6.64, 9.617], [4.112, 7.0, 8.936], [9.159, 0.259, 11.78], [11.62, 10.574, 10.0], [10.847, 1.711, 12.304], [7.581, 2.354, 4.033], [8.9, 8.788, 11.916], [6.083, 11.427, 3.425], [3.121, 11.291, 5.5], [5.666, 5.289, 4.54], [11.481, 8.204, 9.782], [10.313, 12.491, 4.421], [1.46, 5.496, 5.299], [9.993, 10.519, 3.266], [8.53, 1.192, 7.978], [0.679, 9.021, 4.725], [11.392, 10.749, 1.347], [7.98, 0.423, 1.232], [7.97, 5.845, 8.057]]}}, "run_times": ["melt and quenches on learned NEPs in LAMMPS, and an anneal on PET-MAD-S 1.6, 6 runs (103 to 110 atoms): 2,715 to 2,882 s each on 4 vCPUs (Intel Xeon).", "r²SCAN+rVV10 relaxation in VASP, 6 runs (103 to 110 atoms): 167 to 583 s each on 16 vCPUs (AMD EPYC, Intel Xeon).", "r²SCAN response to a field in VASP, 4 runs (103 to 110 atoms): 1,046 to 2,954 s each on 16 vCPUs (AMD EPYC, Intel Xeon).", "r²SCAN+rVV10 force constants in VASP, 4 runs (103 to 110 atoms): 276 to 461 s each on 16 vCPUs (Intel Xeon).", "r²SCAN+rVV10 elastic constants in VASP, 6 runs (103 to 110 atoms): 373 to 828 s each on 16 vCPUs (AMD EPYC, Intel Xeon).", "HSE06 levels in VASP, 4 runs (103 to 110 atoms): 56 to 117 s each on 16 vCPUs (AMD EPYC, Intel Xeon).", "r²SCAN optical spectrum in VASP, 4 runs (103 to 110 atoms): 277 to 757 s each on 16 vCPUs (AMD EPYC)."]}